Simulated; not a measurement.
{"material": "amorphous SiO₂/largely crystalline HfO₂ with an oxide layer of 75% In and 25% Ta", "family": "dipole layers between amorphous silica and largely crystalline hafnia", "design": {"dopant": "Ta", "codopant": "In", "share": 75}, "added_cations_1e14_per_cm2": {"In": 5.44, "Ta": 1.81}, "method": "Learned potentials made this structure. NEP89 quenched the two films, and PET-MAD relaxed them, and then, with every mass set to 25 u, melted the middle of the stack at 5000 K, held it at 3200 K for 4.5 ps, cooled it to 1400 K in 9 ps and then to 100 K, and relaxed it. r²SCAN at 500 eV (PAW, Γ point, dipole correction) then relaxed it for up to 12 steps, towards 0.12 eV/Å. Atoms tagged 0 stayed where the potentials put them, and those tagged 2 moved as one body. The undoped stacks' and crystalline oxides' values were calculated beforehand in the DFT code, with the same PAW files. A threshold shift is the vacuum step of a blank, which is the same stack with a layer of HfO₂, less this stack's.", "check_against_measurements": "This method missed its check: for six elements, differences between mean shifts were 0.32 V off, where 0.25 was allowed and predicting no change gives 0.44. That supports a large change's direction, and not its size. The other quantities are unchecked. No measured shift was compared for In.", "limits": "There is no silicon channel, gate metal or fixed charge, and the layer was put at the interface by hand. The potentials have no explicit long-range electrostatics. PET-MAD's energies favour large dipoles more than r²SCAN's do, so it probably exaggerates differences between layers. The slab's free faces can set its gap. The melt's height is fixed by an assumed volume for each oxide, which the added thickness mostly repeats.", "note": "This is one small glass. Its step scatters from glass to glass by 0.6 to 1.2 V, depending on the layer, so only the mean of many is a prediction. A state's shares are as the DFT code divides it among the atoms, and another division would give other shares.", "zero_of_the_shifts": "The blank only adds HfO₂ to HfO₂, which should shift nothing, yet its vacuum step lies 0.26 ± 0.05 V from that of the stack with no layer, for an unknown cause. So the zero of these shifts is unsure by about that much, and those from the blank were mostly more negative than the measured ones. This layer's mean shift is negative from the blank and positive from the stack with no layer, so the calculation doesn't show which way it moves a threshold.", "threshold_shift_of_all_cells_V": {"mean": -0.159, "standard_error": 0.066, "cells": 127, "mean_from_the_stack_with_no_layer": 0.106}, "r2SCAN": {"vacuum_step_hafnia_less_silica_eV": -1.532, "slab_gap_eV": 3.482, "highest_filled_state_shares": {"Si": 0.01, "O": 0.96, "Hf": 0.01, "In": 0.01, "Ta": 0.0}, "lowest_empty_state_shares": {"Si": 0.05, "O": 0.55, "Hf": 0.03, "In": 0.34, "Ta": 0.02}, "threshold_shift_V": -0.61, "largest_force_left_eV_per_angstrom": 0.04, "dopants": {"In": {"effective_coordination_number": 4.63, "oxygen_bond_angstrom": 2.116, "share_of_its_oxygens_on_Si": 0.48, "share_of_its_oxygens_on_Hf": 0.48}, "Ta": {"effective_coordination_number": 4.94, "oxygen_bond_angstrom": 1.943, "share_of_its_oxygens_on_Si": 0.09, "share_of_its_oxygens_on_Hf": 0.64}}, "Si_O_Si_bridges": 42, "oxygens_on_one_Si": 12, "O_O_bonds": 0}, "structure_from_the_learned_potentials": {"cell_angstrom": [10.5, 10.5, 29.0], "elements": "Si Si O O O Si O Si Si O O Si O O Si O O O O O O Si O O Si Si Si Si O O O Si O O O O Si O Si O O O O O Si O O O Si O O Si O Si O O Si O O O Si O Si O O O O O Si O Si O Hf O Hf O O O O O O O O O Hf Hf Hf Hf O O O O O O O Hf Hf Hf O O O O O Hf Hf O O O O Hf O Hf O O O Hf O Hf Hf O Hf O O Hf O O O O Hf Hf Hf O Hf O O O O O Hf O Hf O O O In O O O Ta O In O In O O O O Ta O In O In O In O O", "tags": "1101001110111000010010110100001001100010000000110111110001011111001110111111111111212121212221121122212222212222121221221212122121211121211112221111111111111111111111", "positions_angstrom": [[0.956, 4.102, 12.612], [5.746, 7.539, 9.386], [6.332, 1.3, 5.068], [0.818, 2.9, 11.579], [5.314, 8.679, 8.276], [4.929, 1.329, 5.922], [6.548, 2.764, 10.342], [8.136, 3.145, 10.271], [3.69, 10.231, 13.928], [9.841, 3.925, 6.796], [0.216, 3.802, 13.963], [6.717, 0.566, 13.637], [2.253, 5.446, 9.918], [1.359, 10.039, 5.315], [8.41, 9.022, 7.262], [3.289, 8.158, 5.495], [5.456, 6.79, 6.292], [9.289, 1.935, 10.285], [3.045, 9.826, 7.508], [9.927, 9.384, 6.834], [4.528, 6.6, 9.89], [8.284, 3.799, 7.257], [1.666, 0.991, 10.311], [4.315, 10.228, 18.499], [10.483, 0.13, 5.96], [8.937, 8.976, 13.068], [7.74, 1.018, 5.843], [6.879, 6.454, 6.986], [4.402, 2.863, 6.002], [0.426, 1.409, 6.83], [3.12, 0.025, 12.405], [3.821, 6.833, 6.274], [3.861, 0.31, 5.232], [5.639, 3.716, 12.712], [0.372, 5.48, 11.814], [8.003, 7.577, 6.658], [0.567, 2.962, 7.222], [3.082, 6.84, 7.753], [0.445, 2.129, 10.225], [7.867, 2.301, 6.829], [8.279, 9.181, 8.854], [9.19, 0.723, 5.089], [6.716, 6.516, 8.605], [3.444, 5.372, 5.648], [4.472, 10.071, 8.281], [1.948, 3.514, 6.647], [9.085, 4.531, 16.319], [4.064, 10.438, 9.824], [2.856, 9.693, 5.878], [8.441, 4.02, 11.624], [10.392, 9.443, 13.601], [3.469, 5.811, 8.934], [6.594, 8.194, 10.595], [5.617, 4.495, 14.169], [8.104, 3.951, 8.849], [0.556, 2.949, 8.84], [3.469, 4.04, 6.598], [2.994, 0.64, 15.099], [7.447, 10.14, 6.624], [6.415, 1.183, 12.204], [5.619, 2.498, 11.634], [4.083, 2.126, 11.22], [1.966, 5.918, 11.437], [2.204, 7.452, 11.696], [3.98, 4.497, 8.103], [5.157, 0.792, 7.456], [2.469, 4.745, 12.503], [8.785, 9.373, 11.483], [3.192, 0.777, 10.922], [7.414, 4.981, 6.561], [8.213, 8.454, 10.283], [8.994, 7.068, 10.196], [7.498, 6.319, 19.839], [7.206, 10.119, 18.974], [7.754, 1.331, 19.837], [9.373, 5.308, 19.934], [1.137, 0.169, 17.871], [6.041, 0.794, 16.628], [5.974, 7.545, 16.464], [2.436, 2.88, 16.149], [7.585, 5.171, 18.103], [8.119, 2.219, 17.95], [2.379, 9.55, 23.923], [5.872, 7.921, 20.167], [2.377, 2.866, 22.398], [4.294, 1.936, 16.201], [5.877, 8.115, 22.403], [9.235, 9.007, 18.546], [4.128, 6.712, 21.917], [5.91, 2.111, 20.214], [9.379, 9.546, 23.928], [7.627, 9.234, 22.11], [2.377, 1.49, 23.87], [9.336, 7.834, 20.28], [2.671, 5.802, 16.723], [4.13, 0.201, 23.495], [2.473, 9.147, 18.584], [9.379, 4.03, 18.298], [2.378, 6.74, 23.873], [0.628, 9.233, 22.107], [0.63, 6.712, 21.916], [9.508, 7.251, 16.475], [0.627, 3.983, 22.105], [5.878, 2.867, 22.398], [7.629, 0.199, 23.496], [2.375, 4.298, 23.924], [7.626, 6.714, 21.917], [2.434, 5.336, 19.628], [4.126, 1.462, 21.914], [7.628, 5.45, 23.496], [0.63, 1.462, 21.912], [9.378, 2.866, 22.397], [0.549, 2.759, 18.171], [5.879, 4.295, 23.927], [9.582, 0.102, 19.724], [4.127, 5.45, 23.498], [7.629, 1.462, 21.913], [5.827, 8.764, 18.251], [0.628, 5.449, 23.495], [9.378, 6.737, 23.87], [0.731, 1.358, 19.708], [4.128, 3.984, 22.109], [2.355, 7.856, 20.273], [9.378, 8.116, 22.402], [2.336, 0.092, 20.054], [4.131, 9.236, 22.106], [9.378, 1.486, 23.866], [9.361, 2.642, 20.211], [2.379, 8.116, 22.4], [4.007, 1.406, 19.767], [0.629, 0.201, 23.494], [0.583, 8.008, 18.425], [4.114, 6.423, 19.892], [5.252, 0.1, 14.162], [5.877, 9.544, 23.932], [8.654, 7.391, 13.308], [9.378, 4.296, 23.925], [2.387, 2.609, 20.255], [7.818, 6.246, 16.426], [7.365, 1.752, 14.583], [0.61, 6.479, 19.818], [5.879, 1.484, 23.865], [7.628, 3.984, 22.108], [5.875, 6.735, 23.872], [8.808, 3.489, 14.549], [5.742, 5.346, 19.961], [7.192, 4.932, 14.582], [1.045, 6.697, 14.691], [7.91, 1.046, 16.453], [7.67, 7.665, 18.267], [2.33, 4.044, 17.914], [3.424, 8.649, 14.18], [8.816, 5.983, 11.856], [7.75, 9.849, 13.802], [8.712, 9.945, 16.787], [4.028, 2.564, 18.108], [9.588, 1.76, 15.629], [0.986, 6.878, 16.513], [4.052, 7.677, 18.297], [4.052, 7.086, 15.687], [4.738, 5.812, 14.236], [1.491, 8.236, 13.409], [2.184, 8.372, 16.566], [1.006, 1.451, 16.244], [0.454, 5.439, 17.948], [5.144, 3.368, 15.26]]}, "structure_after_r2SCAN": {"cell_angstrom": [10.5, 10.5, 29.0], "elements": "Si Si O O O Si O Si Si O O Si O O Si O O O O O O Si O O Si Si Si Si O O O Si O O O O Si O Si O O O O O Si O O O Si O O Si O Si O O Si O O O Si O Si O O O O O Si O Si O Hf O Hf O O O O O O O O O Hf Hf Hf Hf O O O O O O O Hf Hf Hf O O O O O Hf Hf O O O O Hf O Hf O O O Hf O Hf Hf O Hf O O Hf O O O O Hf Hf Hf O Hf O O O O O Hf O Hf O O O In O O O Ta O In O In O O O O Ta O In O In O In O O", "tags": "1101001110111000010010110100001001100010000000110111110001011111001110111111111111212121212221121122212222212222121221221212122121211121211112221111111111111111111111", "positions_angstrom": [[0.75, 3.985, 12.482], [5.716, 7.525, 9.376], [6.332, 1.3, 5.068], [0.788, 2.673, 11.569], [5.314, 8.679, 8.276], [4.929, 1.329, 5.922], [6.448, 2.623, 10.199], [8.028, 3.053, 10.21], [3.412, 9.99, 13.721], [9.841, 3.925, 6.796], [-0.071, 3.742, 13.796], [6.411, 0.425, 13.462], [2.183, 5.424, 9.833], [1.359, 10.039, 5.315], [8.41, 9.022, 7.262], [3.289, 8.158, 5.495], [5.456, 6.79, 6.292], [9.208, 1.876, 10.204], [3.045, 9.826, 7.508], [9.927, 9.384, 6.834], [4.503, 6.581, 9.89], [8.284, 3.799, 7.257], [1.53, 0.85, 10.126], [4.062, 9.785, 18.279], [10.483, 0.13, 5.96], [8.697, 8.876, 13.083], [7.74, 1.018, 5.843], [6.879, 6.454, 6.986], [4.402, 2.863, 6.002], [0.426, 1.409, 6.83], [2.872, -0.093, 12.238], [3.821, 6.833, 6.274], [3.861, 0.31, 5.232], [5.455, 3.519, 12.544], [0.113, 5.217, 11.5], [8.003, 7.577, 6.658], [0.567, 2.962, 7.222], [3.082, 6.84, 7.753], [0.366, 2.035, 10.153], [7.867, 2.301, 6.829], [8.279, 9.181, 8.854], [9.19, 0.723, 5.089], [6.716, 6.516, 8.605], [3.444, 5.372, 5.648], [4.472, 10.071, 8.281], [1.948, 3.514, 6.647], [8.801, 4.157, 16.101], [4.02, 10.353, 9.809], [2.856, 9.693, 5.878], [8.222, 3.881, 11.62], [10.114, 9.325, 13.734], [3.444, 5.804, 8.928], [6.553, 8.18, 10.588], [5.346, 4.265, 14.006], [8.104, 3.951, 8.849], [0.556, 2.949, 8.84], [3.469, 4.04, 6.598], [2.653, 0.277, 14.931], [7.447, 10.14, 6.624], [6.16, 0.958, 11.986], [5.446, 2.338, 11.44], [3.887, 2.048, 11.055], [1.668, 5.852, 11.296], [1.711, 7.402, 11.562], [3.98, 4.497, 8.103], [5.157, 0.792, 7.456], [2.2, 4.755, 12.426], [8.679, 9.365, 11.518], [3.022, 0.678, 10.791], [7.414, 4.981, 6.561], [8.168, 8.451, 10.281], [8.949, 7.066, 10.212], [7.202, 5.835, 19.614], [6.939, 9.638, 18.77], [7.492, 0.861, 19.6], [9.088, 4.84, 19.703], [0.9, -0.242, 17.635], [5.808, 0.506, 16.387], [5.699, 7.191, 16.255], [2.14, 2.507, 15.902], [7.276, 4.715, 17.882], [7.882, 1.783, 17.728], [2.099, 9.046, 23.691], [5.577, 7.441, 19.955], [2.097, 2.362, 22.166], [4.024, 1.608, 15.927], [5.597, 7.611, 22.171], [8.941, 8.544, 18.287], [3.848, 6.208, 21.685], [5.639, 1.638, 19.979], [9.099, 9.043, 23.696], [7.347, 8.73, 21.879], [2.097, 0.986, 23.638], [9.075, 7.37, 20.034], [2.343, 5.397, 16.46], [3.85, -0.303, 23.263], [2.204, 8.722, 18.373], [9.091, 3.597, 18.049], [2.098, 6.237, 23.641], [0.348, 8.73, 21.876], [0.35, 6.209, 21.684], [9.215, 6.872, 16.334], [0.347, 3.48, 21.873], [5.598, 2.363, 22.166], [7.349, -0.304, 23.264], [2.095, 3.795, 23.692], [7.346, 6.21, 21.685], [2.15, 4.88, 19.391], [3.846, 0.959, 21.682], [7.348, 4.946, 23.264], [0.35, 0.958, 21.68], [9.098, 2.362, 22.165], [0.259, 2.328, 17.931], [5.599, 3.791, 23.695], [9.318, -0.36, 19.459], [3.847, 4.946, 23.266], [7.349, 0.958, 21.681], [5.548, 8.316, 18.058], [0.348, 4.946, 23.263], [9.098, 6.233, 23.638], [0.447, 0.912, 19.463], [3.848, 3.48, 21.878], [2.078, 7.391, 20.048], [9.098, 7.612, 22.17], [2.063, -0.364, 19.83], [3.851, 8.733, 21.874], [9.098, 0.982, 23.634], [9.093, 2.159, 19.996], [2.099, 7.613, 22.168], [3.738, 0.969, 19.516], [0.349, -0.303, 23.262], [0.343, 7.582, 18.188], [3.824, 5.959, 19.659], [4.919, 0.041, 13.996], [5.597, 9.04, 23.7], [8.421, 7.283, 13.229], [9.098, 3.793, 23.693], [2.109, 2.146, 20.019], [7.516, 5.861, 16.242], [7.06, 1.616, 14.375], [0.314, 6.038, 19.585], [5.599, 0.98, 23.633], [7.348, 3.48, 21.876], [5.595, 6.232, 23.641], [8.546, 3.21, 14.277], [5.442, 4.874, 19.722], [6.905, 4.699, 14.444], [0.693, 6.42, 14.463], [7.678, 0.688, 16.182], [7.373, 7.198, 18.063], [2.03, 3.625, 17.668], [3.212, 8.401, 13.921], [8.618, 5.871, 11.773], [7.425, 9.702, 13.763], [8.458, 9.582, 16.574], [3.74, 2.125, 17.856], [9.322, 1.426, 15.334], [0.696, 6.483, 16.299], [3.764, 7.222, 18.06], [3.743, 6.778, 15.514], [4.455, 5.574, 14.039], [1.176, 8.085, 13.381], [1.942, 7.976, 16.311], [0.73, 1.026, 15.99], [0.167, 5.022, 17.724], [4.826, 3.127, 15.063]]}, "run_times": ["melt and quench of 2 cells with the learned potential PET-MAD, 64 runs (166 atoms): 2,047 to 6,101 s each on 4 vCPUs (AMD EPYC, Intel Xeon).", "r²SCAN relaxation, 128 runs (166 atoms): 127 to 1,337 s each on 16 vCPUs (AMD EPYC, Intel Xeon).", "HSE06 single point, 4 runs (166 atoms): 655 to 1,292 s each on 16 vCPUs (AMD EPYC, Intel Xeon)."]}